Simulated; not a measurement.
{"formula": "GaAl3O6", "space_group": "R-3", "property": "point defect", "of": {"defect": "interstitial Al"}, "method": {"name": "HSE06 supercell at one k-point, with the atoms held where r²SCAN left them after a search in PBEsol, and corrected for its size", "program": "VASP 6.6.1, with our DFT code for the band gap and the permittivities, and pydefect 0.10.1 for the correction", "known_error": "This sort of defect wasn't checked systematically, but donors' levels deeper than 0.1 eV were 0.3 eV from measured ones on average, and anion vacancies' 0.5 eV."}, "notes": ["Charges from +3 to +1 were calculated, in a supercell of 80 atoms whose images lie 9.6 Å apart. There, at one mean-value k-point, away from Γ, VASP relaxed six defect structures with PBEsol, and then, with r²SCAN, the best at each charge that the defect held. A relaxation stops, often at its first step in the second functional, once it is predicted to gain under 4 meV more in the first or 8 meV in the second, and that gain is counted. One that runs out of steps may have up to 50 meV left. The size correction (after Kumagai and Oba) uses a static permittivity of 10.0 to 12.8 by axis.", "Only its likeliest places were calculated, so a lower one may have been missed. Only the nearest neighbours are listed, so longer bonds may be left out.", "The remaining notes are on the crystal's structure and ground state.", "The gap in r²SCAN is typically 20 to 30% too narrow, by our tests."], "caution": "Some of these results are doubtful; see the notes after them.", "structure": {"cell": {"a": 4.816, "c": 26.233}, "sites": [["Ga", "6c", 0, 0, 0.0722], ["Al", "6c", 0, 0, 0.1751], ["Al", "6c", 0, 0, 0.3246], ["Al", "6c", 0, 0, 0.4272], ["O", "18f", 0.0011, 0.3114, 0.1259], ["O", "18f", 0.0115, 0.7051, 0.3746]], "relaxed_in": "r²SCAN", "starting_structure": "an ordered model of a disordered alloy, made by putting other elements into a structure from the Materials Project or the Crystallography Open Database and relaxing it with the learned potential PET-OMat"}, "values": {"host_band_gap_eV": 6.88, "stable_charges": null, "transition_levels": [{"charges": "+3/+1", "above_valence_band_eV": 5.31, "below_conduction_band_eV": 1.57}, {"charges": "+1/0", "above_valence_band_eV": null, "below_conduction_band_eV": null}]}, "ground_state": {"method": "r²SCAN", "program": "our DFT code", "energy_above_hull_meV_per_atom": 13, "magnetic_order": "none"}, "notes_on_the_results": {"notes": ["VASP then ran HSE06 on four of the defect's structures and on the perfect cell, with the atoms held. Those are the states that were stable in r²SCAN or might become so, and the hybrid hasn't tested any other charge. The valence-band top is the perfect cell's highest level, moved by r²SCAN's step from its k-point to the true top, and the gap of 6.9 eV is HSE06's by our DFT code.", "The study in r²SCAN has these doubts. No charge more negative than +1 was calculated. The defect may rearrange again to take more carriers, so which of those are stable isn't known. The hybrid ran only on its structures, so a level beside a charge of 0 isn't settled here either.", "As the Fermi level rises through the gap, the defect's charge seems to go from +3 to +1, then 0. (+3/+1) lies 5.31 eV above the valence-band top and 1.57 eV below the conduction-band bottom. It takes more than one electron at once (negative U), and there the charge +2 lies 0.81 eV higher. (+1/0) is shallow: no supercell had that charge, and a hydrogen-like model with a calculated band mass of 0.39 free-electron masses binds it by roughly 0.045 eV. No negative state was found to be stable in the gap.", "Counting from the valence-band top, the study from r²SCAN's energies, in the same gap, has (+3/+1) at 5.35 eV; (+1/0) shallow, about 0.045 eV from the conduction-band bottom by a hydrogen-like model. Not all of that study's levels are settled.", "At a charge of +3, it has 6 O at 1.86 Å. At a charge of +1, it has 6 O at 1.84 to 1.89 Å, and one Ga atom has moved 1.3 Å away from it.", "No run was made at a charge of 0, so a deeper state there isn't ruled out. No run was made at a negative charge, since the search stops where PBEsol shows no level of the defect's own for more electrons, so such a state isn't ruled out.", "HSE06 often makes so wide a gap too narrow, by a few tenths of an eV or, in the widest, by over 2 eV, so levels may lie further from one edge or both than is given, and one just inside the true gap may be missed."]}, "run_times": {"this_property": ["Our DFT code, r²SCAN single point (20 atoms, 50 k-points): 4 s on 4 vCPUs (AMD EPYC 9R45).", "Our DFT code, HSE06 single point with band energies (20 atoms, 32 k-points, bands at 1 k-point): 32 s on 16 vCPUs (AMD EPYC).", "Our DFT code, r²SCAN single point with band energies (20 atoms, 108 k-points, bands at 4 k-points): 10 s on 4 vCPUs (AMD EPYC).", "Our DFT code, r²SCAN DFPT Γ-point phonons, permittivity and Born charges with their ground state (20 atoms, 50 k-points, 50-point k-mesh for the density and further k-points of its own for the field's response): 23 s on 16 vCPUs (AMD EPYC).", "pydefect, finite-size charge corrections, 16 runs: 2 to 3 s each on 4 vCPUs, summing to 37 s.", "Its runs, timed or not, include those on the perfect crystal, and the semilocal search for the defect's structures."]}}